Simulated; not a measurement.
{"formula": "Y2(CN2)3", "space_group": "C2/m", "property": "vacancy", "of": {"defect": "C vacancy", "site": ["C", "4i", 0.3284, 0, 0.9057], "charge": 0}, "method": {"name": "r²SCAN supercell, relaxed in a fixed cell", "program": "dft", "known_error": "In 25 pure metals the vacancy's energy was 0.3 eV from the measured one on average and up to 1.1 eV off, and five vacancies other than O's in compounds with a gap were 0.2 to 1.1 eV too low; no alloy or metallic compound was checked, and of magnetic compounds only two oxides, whose O vacancies were 0.3 and 0.9 eV too high."}, "notes": ["It is in a supercell of 66 atoms that repeats every 10.1 Å.", "In the compound the chemical potential of C is at most its element's, and wherever it is lower, the vacancy costs less by as much.", "Only the neutral defect was calculated, though in a crystal with a gap a charged one may cost less.", "An element's sites are numbered in the order in which the structure lists them.", "The remaining notes are on the crystal's structure and ground state.", "The gap in r²SCAN is typically 20 to 30% too narrow, by our tests."], "values": {"formation_energy_with_its_atom_put_in_its_element_eV": 3.34, "the_same_with_no_atom_moved_eV": 8.12, "element_as": "graphite (space group P6_3/mmc)", "change_of_net_moment_muB": 2.0}, "structure": {"cell": {"a": 14.299, "b": 3.779, "c": 5.22, "beta": 95.95}, "sites": [["Y", "4i", 0.1342, 0, 0.5704], ["C", "2a", 0, 0, 0], ["C", "4i", 0.3284, 0, 0.9057], ["N", "4i", 0.0118, 0, 0.2354], ["N", "4i", 0.31, 0, 0.6682], ["N", "4i", 0.3434, 0, 0.1377]], "relaxed_in": "r²SCAN", "starting_structure": "a calculated one from the Materials Cloud three-dimensional crystals database, as copied in the data set Massive Atomic Diversity"}, "ground_state": {"method": "r²SCAN", "program": "dft", "energy_above_hull_meV_per_atom": 0, "magnetic_order": "none"}, "notes_on_the_results": {"notes": ["Of the sites that DFT relaxed, the cheapest is C2.", "Relaxing moves the nearest atoms: 2 N by 0.27 to 0.91 Å inwards. The distances that shorten by 0.4 Å or more, to under 3.6 Å, are 1 N–N from 2.45 to 1.26 Å, 1 N–Y from 3.98 to 3.18 Å and 2 N–Y from 4.19 to 3.39 Å.", "The crystal's gap in r²SCAN is 2.78 eV, and the vacancy leaves 2.0 electrons in it, about 1.8 eV above the valence band.", "A learned potential (PET-OMat) gave DFT its first guesses, and found no other low minimum by pushing the atoms around this vacancy. From the undistorted crystal, DFT reached the same energy. Two further starting structures for DFT had a new bond between two of the vacancy's anions. Those gave no clearly lower form. Also relaxed: C1 from its first guess, 0.20 eV higher (its largest move is N's 0.65 Å, its shortest new contact is N–N at 1.20 Å and its highest filled level lies about 2.3 eV above the valence band); C1 from a starting structure with bonded anions, 0.32 eV higher (its largest move is N's 0.76 Å, its shortest new contact is N–N at 1.20 Å and its highest filled level lies about 2.3 eV above the valence band)."]}, "run_times": {"this_property": ["The learned potential PET-OMat, relaxations of a supercell with a vacancy (65 atoms, 2 defect positions): 57 s on 16 vCPUs (Intel Xeon).", "r²SCAN relaxation in a fixed cell, 10 runs (9 k-points): from 16 s (65 atoms, 8 steps) to 49 s (65 atoms, spin-polarised, 7 steps) on 16 vCPUs (AMD EPYC), summing to 4.7 min.", "r²SCAN single point, 21 runs (65 atoms): from 9 s (9 k-points) to 32 s (24 k-points, spin-polarised) on 16 vCPUs (AMD EPYC), summing to 7.0 min.", "r²SCAN single point, 2 runs (11 atoms): 9 s (54 k-points) and 17 s (144 k-points) on 4 vCPUs (AMD EPYC).", "Together these used 3.4 vCPU-hours.", "Its runs, timed or not, include those on the perfect crystal, but not any shared ones behind its element's energy."]}}